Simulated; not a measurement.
{"formula": "MgGa2SiN4", "space_group": "I-42m", "property": "pair of antisites", "of": {"defect": "Ga and Mg on each other's sites", "charge": 0}, "method": {"name": "r²SCAN supercell, relaxed in a fixed cell", "program": "dft", "known_error": "It wasn't checked against measurement; in our tests larger cells changed it by up to 0.52 eV, and may change it by more where the two atoms aren't neighbours or leave their sites."}, "notes": ["Two nearby atoms of unlike elements, from among Ga, Mg and Si, were exchanged in a supercell of 96 atoms that repeats every 10.5 Å, and all atoms were relaxed in the fixed cell.", "Only the neutral defect was calculated, though in a crystal with a gap a charged one may cost less.", "The remaining notes are on the crystal's structure and ground state.", "The gap in r²SCAN is typically 20 to 30% too narrow, by our tests."], "structure": {"cell": {"a": 4.538, "c": 8.505}, "sites": [["Mg", "2a", 0, 0, 0], ["Ga", "4d", 0, 0.5, 0.25], ["Si", "2b", 0, 0, 0.5], ["N", "8i", 0.2211, 0.2211, 0.3793]], "relaxed_in": "r²SCAN", "starting_structure": "a calculated one from the Alexandria database"}, "values": {"energy_to_exchange_two_nearby_atoms_eV": 0.53}, "ground_state": {"method": "r²SCAN", "program": "dft", "energy_above_hull_meV_per_atom": 29, "magnetic_order": "none"}, "notes_on_the_results": {"notes": ["The cheapest pair is Ga–Mg (3.11 Å), whose exchange takes 0.53 eV.", "The mean distance to the atoms that were nearest to each site goes from 1.95 to 2.04 Å with Mg on Ga's site (4 N) and from 2.06 to 1.97 Å with Ga on Mg's site (4 N).", "The crystal's gap in r²SCAN is 3.32 eV, and the swap leaves no level deep in it, and no free electrons or holes.", "A learned potential (PET-OMat) gave DFT its first guesses, and found no other low minimum by pushing the atoms around this pair, leaving aside any in which it goes back. Also relaxed: Ga–Si (3.11 Å), 0.54 eV higher. A further pair was relaxed only with that potential, which puts Mg–Si (3.21 Å) higher, though it can misrank them."]}, "run_times": {"this_property": ["The learned potential PET-OMat, relaxations of a supercell with an antisite pair (96 atoms, 3 defect positions): 71 s on 16 vCPUs (AMD EPYC).", "r²SCAN relaxation in a fixed cell, 3 runs (96 atoms, 8 k-points): from 31 s (5 steps) to 40 s (4 steps) on 16 vCPUs (AMD EPYC), summing to 1.8 min.", "r²SCAN single point, 5 runs (96 atoms): from 41 s (18 k-points) to 47 s (8 k-points, spin-polarised) on 16 vCPUs (AMD EPYC), summing to 3.6 min.", "r²SCAN single point, 2 runs (8 atoms): 5 s (96 k-points) and 11 s (216 k-points) on 4 vCPUs.", "Together these used 1.8 vCPU-hours.", "Its runs, timed or not, include those on the perfect crystal."]}}